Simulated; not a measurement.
{"formula": "Pb2VO2F5", "space_group": "P-1", "property": "relaxed structure and formation energy", "method": {"name": "r²SCAN", "program": "dft", "known_error": "On oxides and halides in our tests, it missed measured formation enthalpies by 0.07 eV per atom and volumes by 1% on average. Its competing phases and elements may have used any of our builds. Put on one zero, their energies agreed within 0.13 meV per atom in nine of ten, but about one magnetic run in fifty ended in another state."}, "notes": ["A learned potential took the relaxation's first steps, and DFT finished it. No distortion of lower symmetry was looked for, except any that an order of spins or orbitals brings, so the crystal may be unstable against one.", "The values with spin–orbit coupling rest on a further run, with no atom moved. All the others leave it out. In our tests on four compounds of Pb, formation energies lay 0.12 eV per atom below measured enthalpies on average without the coupling, and 0.03 below with it.", "The hull is built from a list of measured and predicted phases of these elements, in the same method. Most of those were relaxed by a learned potential and then loosely by DFT, which in a few left the potential's cell as it was.", "In our tests the cohesive energies of 22 transition metals missed by 0.4 eV per atom on average, and a compound carries its elements' errors in proportion.", "Without spin–orbit coupling, which lowers free atoms of Tl, Pb, Bi and Po, the cohesive energy is too high.", "A label such as Pb1 counts that element's sites, in the structure's order.", "The formation energy is relative to fcc Pb, bcc V, O₂ molecules and F₂ molecules.", "Our list of phases has no other structure of this formula, so none was compared.", "In our tests on thirteen oxides of pentavalent V, the gap in r²SCAN was from 13% narrower than the measured one to 30% wider, and more often wider."], "values": {"formation_energy_eV_per_atom": -2.626, "energy_above_hull_meV_per_atom": 0, "cohesive_energy_eV_per_atom": 4.66, "band_gap_eV": 2.8, "gap_is_direct": false, "least_direct_gap_eV": 2.86, "density_g_per_cm3": 6.81, "volume_Å3_per_atom": 14.43, "magnetic_order": "none", "formation_energy_with_spin_orbit_eV_per_atom": -2.549, "band_gap_with_spin_orbit_eV": 2.77, "least_direct_gap_with_spin_orbit_eV": 2.83, "dimensions_of_bonding": 3, "is_polar": false, "nearest_neighbours_Å": {"V–O": 1.64, "V–F": 1.87, "Pb–F": 2.34}, "neighbours": {"Pb1 and Pb2": "6 F at 2.34 to 2.73 Å and 2 O at 2.51 to 2.82 Å [more F from 2.98 Å]", "V": "2 O at 1.64 and 1.65 Å (106° apart) and 4 F at 1.87 to 2.21 Å [VO₂F₄ octahedron, uneven bonds, angles 71 to 106°]", "O1": "1 V at 1.64 Å and 2 Pb at 2.63 and 2.79 Å", "O2": "1 V at 1.65 Å and 2 Pb at 2.51 and 2.82 Å", "F1": "3 Pb (1 at 2.34 and 2 at 2.42 Å)", "F2": "4 Pb at 2.42 to 2.64 Å", "F3 and F5": "1 V at 1.87 to 1.89 Å and 2 Pb at 2.63 to 2.73 Å", "F4": "2 V at 2.06 and 2.21 Å (109° apart) and 1 Pb at 2.71 Å"}, "shortest_distances_of_other_pairs_Å": {"V–V": 3.49, "Pb–V": 3.7, "Pb–Pb": 3.89}, "lowest_mixture_of_other_formulas": [{"formula": "Pb7V4O8F18", "space_group": "P2_1/c", "share_of_atoms": 0.925, "formation_energy_eV_per_atom": -2.628}, {"formula": "PbF2", "space_group": "Fm-3m", "share_of_atoms": 0.075, "formation_energy_eV_per_atom": -2.557, "structure_is_from": "the Materials Project"}], "energy_above_that_mixture_meV_per_atom": -3}, "measured": ["Measured at 100 K: a = 5.668 Å, b = 7.349 Å, c = 8.315 Å, α = 101.23°, β = 109.00° and γ = 110.62° (Yeon et al., CrystEngComm, 2015; COD 7221865). The relaxed volume is 0.5% larger. In the measured cell, the relaxed fractional coordinates put every atom within 0.07 Å of its measured place.", "Measured: volume 14.36 Å³/atom (100 K, diffraction)."], "structure": {"cell": {"a": 5.738, "b": 7.319, "c": 8.232, "alpha": 100.53, "beta": 109.45, "gamma": 109.98}, "sites": [["Pb", "2i", 0.0133, 0.241, 0.3899], ["Pb", "2i", 0.2976, 0.7892, 0.2382], ["V", "2i", 0.3907, 0.3091, 0.0929], ["O", "2i", 0.0855, 0.2336, 0.0904], ["O", "2i", 0.4697, 0.8236, 0.8021], ["F", "2i", 0.1405, 0.5981, 0.4105], ["F", "2i", 0.2678, 0.015, 0.4959], ["F", "2i", 0.2715, 0.149, 0.851], ["F", "2i", 0.2863, 0.5225, 0.9563], ["F", "2i", 0.452, 0.4489, 0.703]], "relaxed_in": "r²SCAN", "before_relaxation": {"source": "a measured one from the Crystallography Open Database", "space_group": "P-1", "cell": {"a": 5.668, "b": 7.349, "c": 8.315, "alpha": 101.23, "beta": 109, "gamma": 110.62}, "sites": [["Pb", "2i", 0.0265, 0.2428, 0.3952], ["Pb", "2i", 0.2942, 0.7831, 0.2413], ["V", "2i", 0.3957, 0.3114, 0.0893], ["O", "2i", 0.0716, 0.2299, 0.0865], ["O", "2i", 0.4662, 0.8189, 0.8009], ["F", "2i", 0.14, 0.6006, 0.4135], ["F", "2i", 0.2646, 0.0123, 0.496], ["F", "2i", 0.2666, 0.1405, 0.8482], ["F", "2i", 0.278, 0.5177, 0.9538], ["F", "2i", 0.459, 0.4459, 0.7012]]}}, "notes_on_the_results": {"notes": ["Through its 2 O and 6 F, Pb1 shares a face with 1 Pb, edges with 4 Pb, and corners with 3 Pb and 4 V. Through its 2 O and 6 F, Pb2 shares a face with 1 Pb, edges with 3 Pb and 2 V, and corners with 3 Pb and 2 V. Through its 2 O and 4 F, V shares edges with 2 Pb and 1 V, and corners with 6 Pb.", "The relaxed crystal is itself among the listed phases, and the Materials Project or the COD lists a sample in its space group.", "No moments survive from a start with parallel spins.", "The band gap is indirect, from the zone-boundary point k = (0, 0, 0.5) to Γ. The least direct gap lies at a point near k = (−0.01, 0.01, 0.19). Here k is in the reciprocal axes of the conventional cell."]}, "run_times": {"relaxation_and_ground_state": ["r²SCAN single point (20 atoms, 36 k-points, spin-polarised): 9 s on 16 vCPUs (AMD EPYC).", "r²SCAN single point (20 atoms, 24 k-points): 17 s on 4 vCPUs (AMD EPYC).", "r²SCAN relaxation, 2 runs (20 atoms): 16 s (36 k-points, 10 steps) and 17 s (168 k-points, 2 steps) on 16 vCPUs (AMD EPYC).", "r²SCAN single point with band energies, 2 runs (20 atoms, 36 k-points): 10 s (bands at 44 k-points) and 15 s (bands at 154 k-points) on 16 vCPUs (AMD EPYC).", "r²SCAN+SOC single point with band energies (20 atoms, 24 k-points, bands at 15 k-points): 16 s on 16 vCPUs (AMD EPYC).", "Together these used 23 vCPU-minutes."]}}